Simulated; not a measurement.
{"case": "Pb in place of Ge or Si at the interface of Si₀.₇₅Ge₀.₂₅ on Si(110)", "method": "The results below are calculated by density functional theory, and not measured. Each follows the name of its functional. The learned potential PET-MAD relaxed 198 starting structures. From its lowest and displacements of the best, r²SCAN in our DFT code (PAW, 500 eV, Gaussian smearing of 0.1 eV) relaxed 28 to 0.02 eV/Å on a shifted 3×3 k-mesh, and gave the listed sites' values on 7×7. The cell keeps the clean superlattice's size. HSE06, also in our DFT code, ran on the whole cell at r²SCAN's structures. Its value is its difference from r²SCAN on 3×3, added to r²SCAN's. Taking that on 2×2 instead moves the energies and shifts that are given by up to 0.01 eV. Band edges are the bulk crystal's in the same functional, placed in the cell by the potential at its atoms. For the lower density, only each region's lowest site, and any undistorted rival of a distorted one, were relaxed again by r²SCAN in a wider cell, with spin where they had it and values on 3×4. The meshes leave a change of under about 0.03 eV between the densities unresolved. A site has spin only where a moment is given. Nothing has spin–orbit coupling.", "check_against_measurements": "Eight partition energies, of B, P and As between Si or Ge and SiGe and of Be and Zn at junctions on GaAs and InP, were compared with values worked out from measured concentrations, after scaling to the measured alloy where that differed. r²SCAN had the preferred side right in all eight and missed them by 0.05 eV (root mean square), and HSE06 by 0.07 eV, against 0.12 eV for guessing no preference. Arsenic was tested only against Ge, and the values on Si are means over two ordered alloys, of which that with 25% Ge gave P no preference. No measurement tested the segregation energies to the interface itself, the shifts, the offsets, any interstitial, any other dopant or host, or any other sort of junction.", "numerical_checks": "In 13 cases at such junctions, r²SCAN single points in VASP came within 0.02 eV of our DFT code's for one segregation energy each and any shift, and a finer k-mesh moved those by up to 0.02 eV. A longer search found no lower site for that energy. In eight more, with Li, Na, Cu, Br, Tl, Pb, Sc and Cd, r²SCAN in VASP came within 0.03 eV.", "limits": "This is one ordered interface at 0 K, with one dopant atom in each cell. It has no steps, dislocations, vacancies, clusters or second phases, which can dominate a real sample, and nothing tests whether so much of the dopant would dissolve.", "interface": "Calculated figures here are r²SCAN's, unless another method is named. The cell is a coherent (110) superlattice of 27 Å of Si and 27 Å of Si₀.₇₅Ge₀.₂₅, in the diamond structure, at r²SCAN's lattice constant of Si (a = 5.444 Å). The Si₀.₇₅Ge₀.₂₅ is compressed by 0.9% in the plane. The Si₀.₇₅Ge₀.₂₅ is an ordered stand-in for the random alloy, in which every atom has one Ge and three Si neighbours. The atoms and the period were relaxed in r²SCAN from the ideal lattice's sites. No intermixed or stepped interface was tried, and there are no dislocations.", "definitions": "The segregation energy is that of the cell with Pb on the lowest site found at the interface, less that with it on the lowest found in one side's interior, both in place of Ge or Si. It is negative where the dopant prefers the interface, which reaches from about 5.0 Å under the boundary to 3.9 Å over it. The boundary is the height at which Si, below, meets Si₀.₇₅Ge₀.₂₅. The energies in sites count from that lowest site at the interface. Every cell is neutral and has one dopant, so in an interior too the dopants form a sheet. Its carriers can pass to the other side, 1 to 2 nm away, so that reference isn't a bulk crystal's at a set Fermi level. The shift is the rise that the dopant gives to the bands of Si₀.₇₅Ge₀.₂₅ against those of Si, from the electrostatic potential at each side's deep atoms, followed along its slope to the boundary. Only one of the cell's two interfaces is doped. An offset is the edge of Si₀.₇₅Ge₀.₂₅ less that of Si. Pb was also tried as an interstitial, with DFT only where the potential put that near the lowest. Sites that replace different atoms are compared at the chemical potentials that the crystals Si and Si₃Ge set.", "warnings": ["The alloy is one ordered arrangement. In r²SCAN two such alloys on Si departed from a steady trend with Ge by about 0.1 eV in the conduction offset and 0.06 eV in donors' energies, so smaller values needn't have a random alloy's sign."], "dopant_density_in_1e14_per_cm2": 1.19, "segregation_energy_eV": {"from the interior of Si": {"r2SCAN": -0.02, "HSE06": -0.02}, "from the interior of Si₀.₇₅Ge₀.₂₅": {"r2SCAN": -0.03, "HSE06": -0.03}}, "band_offset_shift_eV": {"r2SCAN": 0.0, "HSE06": 0.0}, "lowest_site_at_the_interface": {"relaxed_in": "r2SCAN", "place": "the first atomic layer of Si", "sort": "in place of Si", "height_over_the_boundary_A": -1.0, "neighbours": "3 Si at 2.58 Å and 1 Ge at 2.62 Å", "replaces_atom": 105}, "partition_energy_eV": {"inside Si₀.₇₅Ge₀.₂₅ less inside Si": {"r2SCAN": 0.01, "HSE06": 0.01}}, "band_offsets_eV": {"r2SCAN": {"clean": {"valence": 0.18, "conduction": -0.09}, "doped": {"valence": 0.18, "conduction": -0.09}}, "HSE06": {"clean": {"valence": 0.2, "conduction": -0.09}, "doped": {"valence": 0.2, "conduction": -0.09}}}, "at_a_lower_density_in_r2SCAN": {"dopant_density_in_1e14_per_cm2": 0.6, "segregation_energy_eV": {"from the interior of Si": -0.02, "from the interior of Si₀.₇₅Ge₀.₂₅": -0.03}, "band_offset_shift_eV": 0.0, "neighbours_at_the_interface": "3 Si at 2.57 to 2.58 Å and 1 Ge at 2.62 Å"}, "sites": [{"relaxed_in": "r2SCAN", "place": "the interior of Si", "sort": "in place of Si", "height_over_the_boundary_A": -14.4, "neighbours": "4 Si at 2.58 Å", "replaces_atom": 49, "counts_as_the_interface": false, "energy_eV": {"r2SCAN": 0.02, "HSE06": 0.02}}, {"relaxed_in": "r2SCAN", "place": "the fifth atomic layer of Si", "sort": "in place of Si", "height_over_the_boundary_A": -8.7, "neighbours": "4 Si at 2.58 Å", "replaces_atom": 73, "counts_as_the_interface": false, "energy_eV": {"r2SCAN": 0.03}}, {"relaxed_in": "r2SCAN", "place": "the third atomic layer of Si", "sort": "in place of Si", "height_over_the_boundary_A": -4.8, "neighbours": "4 Si at 2.58 Å", "replaces_atom": 91, "counts_as_the_interface": true, "energy_eV": {"r2SCAN": 0.01}, "band_offset_shift_eV": {"r2SCAN": -0.01}}, {"relaxed_in": "r2SCAN", "place": "the second atomic layer of Si", "sort": "in place of Si", "height_over_the_boundary_A": -2.9, "neighbours": "4 Si at 2.58 to 2.59 Å", "replaces_atom": 99, "counts_as_the_interface": true, "energy_eV": {"r2SCAN": 0.01, "HSE06": 0.01}, "band_offset_shift_eV": {"r2SCAN": 0.0, "HSE06": 0.0}}, {"relaxed_in": "r2SCAN", "place": "the first atomic layer of Si", "sort": "in place of Si", "height_over_the_boundary_A": -1.0, "neighbours": "3 Si at 2.58 Å and 1 Ge at 2.62 Å", "replaces_atom": 105, "counts_as_the_interface": true, "energy_eV": {"r2SCAN": 0.0, "HSE06": 0.0}, "band_offset_shift_eV": {"r2SCAN": 0.0, "HSE06": 0.0}}, {"relaxed_in": "r2SCAN", "place": "the first atomic layer of Si₀.₇₅Ge₀.₂₅", "sort": "in place of Si", "height_over_the_boundary_A": 1.0, "neighbours": "3 Si at 2.57 to 2.58 Å and 1 Ge at 2.61 Å", "replaces_atom": 115, "counts_as_the_interface": true, "energy_eV": {"r2SCAN": 0.01}, "band_offset_shift_eV": {"r2SCAN": 0.0}}, {"relaxed_in": "r2SCAN", "place": "the interior of Si₀.₇₅Ge₀.₂₅", "sort": "in place of Ge", "height_over_the_boundary_A": 12.7, "neighbours": "3 Si at 2.57 to 2.58 Å and 1 Ge at 2.61 Å", "replaces_atom": 167, "counts_as_the_interface": false, "energy_eV": {"r2SCAN": 0.06}}, {"relaxed_in": "r2SCAN", "place": "the interior of Si₀.₇₅Ge₀.₂₅", "sort": "in place of Si", "height_over_the_boundary_A": 12.7, "neighbours": "3 Si at 2.57 to 2.58 Å and 1 Ge at 2.60 Å", "replaces_atom": 163, "counts_as_the_interface": false, "energy_eV": {"r2SCAN": 0.03, "HSE06": 0.03}}], "change_in_an_electrons_potential_energy": {"about": "In r²SCAN, with the dopant on that lowest site: the median over the other atoms in slices of 4 Å, against the deep atoms of Si.", "height_over_the_boundary_A": [-25, -21, -17, -13, -10, -6, -2, 2, 6, 10, 14, 18, 21, 25], "eV": [0.0, 0.0, 0.0, 0.0, 0.0, 0.0, 0.0, -0.01, 0.0, 0.0, 0.0, 0.0, 0.0, 0.0]}, "structures": {"about": "Cartesian positions in Å, both relaxed in r²SCAN. The doped one has the lowest site at the interface, and began from PET-MAD's relaxed structure. Atoms count from 1.", "cell": [[9.4299, 0.0, 0.0], [3.1433, 8.8906, 0.0], [0.0, 0.0, 54.2579]], "boundary_z": 26.69, "clean": ["Si -0.015 0.019 0.723", "Si 6.272 4.464 0.723", "Si 7.082 6.674 0.694", "Si 0.796 2.229 0.694", "Si 7.061 -0.008 0.693", "Si 3.918 4.437 0.693", "Si 3.150 2.212 0.707", "Si 9.436 6.657 0.707", "Si 3.925 7.783 2.631", "Si 7.069 3.338 2.630", "Si 6.284 7.782 2.619", "Si 9.428 3.337 2.619", "Si 6.284 1.113 2.619", "Si 3.141 5.558 2.619", "Si 3.930 1.110 2.634", "Si 10.217 5.555 2.634", "Si 3.139 2.227 4.552", "Si 9.427 6.672 4.551", "Si 7.069 6.668 4.545", "Si 0.782 2.223 4.546", "Si 7.073 0.002 4.546", "Si 3.929 4.448 4.546", "Si 0.000 0.000 4.557", "Si 6.286 4.445 4.557", "Si 3.926 1.113 6.475", "Si 10.213 5.559 6.475", "Si 6.285 7.780 6.472", "Si 9.428 3.336 6.473", "Si 3.928 7.780 6.479", "Si 7.071 3.335 6.480", "Si 6.285 1.113 6.472", "Si 3.141 5.558 6.472", "Si -0.002 0.001 8.402", "Si 6.284 4.447 8.402", "Si 7.071 6.669 8.398", "Si 0.784 2.224 8.399", "Si 7.070 0.001 8.398", "Si 3.926 4.446 8.398", "Si 3.141 2.224 8.400", "Si 9.428 6.669 8.401", "Si 3.927 7.781 10.326", "Si 7.070 3.336 10.326", "Si 6.285 7.781 10.324", "Si 9.428 3.336 10.324", "Si 6.285 1.113 10.324", "Si 3.142 5.558 10.324", "Si 3.928 1.112 10.325", "Si 10.214 5.558 10.325", "Si 3.141 2.223 12.250", "Si 9.428 6.669 12.249", "Si 7.070 6.669 12.249", "Si 0.784 2.224 12.249", "Si 7.070 0.001 12.249", "Si 3.927 4.446 12.249", "Si -0.002 0.001 12.250", "Si 6.284 4.446 12.251", "Si 3.927 1.113 14.175", "Si 10.214 5.558 14.175", "Si 6.285 7.781 14.175", "Si 9.428 3.335 14.175", "Si 3.928 7.780 14.174", "Si 7.071 3.335 14.174", "Si 6.285 1.112 14.175", "Si 3.142 5.558 14.175", "Si -0.001 0.001 16.098", "Si 6.285 4.446 16.099", "Si 7.071 6.669 16.100", "Si 0.784 2.223 16.100", "Si 7.071 0.001 16.101", "Si 3.927 4.447 16.100", "Si 3.142 2.224 16.099", "Si 9.428 6.669 16.100", "Si 3.928 7.780 18.023", "Si 7.071 3.335 18.023", "Si 6.285 7.780 18.025", "Si 9.429 3.335 18.026", "Si 6.285 1.112 18.026", "Si 3.142 5.557 18.027", "Si 3.927 1.113 18.024", "Si 10.214 5.557 18.024", "Si 3.142 2.222 19.949", "Si 9.429 6.668 19.949", "Si 7.071 6.670 19.952", "Si 0.785 2.224 19.952", "Si 7.071 0.000 19.952", "Si 3.929 4.445 19.952", "Si -0.001 0.002 19.945", "Si 6.285 4.447 19.945", "Si 3.930 1.110 21.873", "Si 10.217 5.555 21.873", "Si 6.284 7.779 21.879", "Si 9.427 3.334 21.879", "Si 3.926 7.782 21.868", "Si 7.070 3.336 21.867", "Si 6.287 1.113 21.878", "Si 3.144 5.558 21.877", "Si 0.000 -0.002 23.793", "Si 6.287 4.443 23.793", "Si 7.073 6.667 23.804", "Si 0.787 2.222 23.804", "Si 7.071 0.000 23.804", "Si 3.929 4.446 23.805", "Si 3.141 2.227 23.791", "Si 9.427 6.672 23.791", "Si 3.941 7.763 25.700", "Si 7.084 3.317 25.700", "Si 6.295 7.789 25.729", "Si 9.438 3.343 25.729", "Si 6.274 1.107 25.730", "Si 3.131 5.552 25.730", "Si 3.920 1.123 25.716", "Si 10.207 5.568 25.717", "Si 3.149 2.214 27.658", "Si 9.435 6.659 27.658", "Si 7.085 6.703 27.667", "Si 0.799 2.258 27.667", "Si 7.035 -0.001 27.667", "Si 3.892 4.444 27.667", "Ge -0.014 0.020 27.631", "Ge 6.273 4.465 27.631", "Si 3.937 1.100 29.586", "Si 10.224 5.545 29.586", "Si 6.313 7.774 29.617", "Si 9.456 3.328 29.617", "Ge 3.931 7.776 29.623", "Ge 7.075 3.331 29.623", "Si 6.283 1.084 29.617", "Si 3.139 5.530 29.617", "Si -0.003 0.005 31.581", "Si 6.283 4.451 31.580", "Si 7.046 6.670 31.565", "Si 0.760 2.225 31.566", "Si 7.080 0.026 31.566", "Si 3.936 4.472 31.566", "Ge 3.138 2.232 31.533", "Ge 9.424 6.676 31.532", "Si 3.937 7.769 33.492", "Si 7.080 3.324 33.492", "Si 6.283 7.753 33.515", "Si 9.427 3.308 33.515", "Si 6.313 1.106 33.515", "Si 3.169 5.551 33.515", "Ge 3.934 1.104 33.529", "Ge 10.220 5.550 33.529", "Si 3.139 2.230 35.480", "Si 9.425 6.675 35.481", "Si 7.078 6.693 35.465", "Si 0.792 2.247 35.465", "Si 7.047 0.003 35.465", "Si 3.904 4.448 35.465", "Ge -0.004 0.006 35.440", "Ge 6.283 4.451 35.440", "Si 3.936 1.102 37.393", "Si 10.223 5.547 37.392", "Si 6.312 7.774 37.415", "Si 9.456 3.329 37.414", "Ge 3.933 7.771 37.436", "Ge 7.078 3.326 37.435", "Si 6.283 1.085 37.415", "Si 3.140 5.530 37.415", "Si -0.006 0.008 39.385", "Si 6.281 4.453 39.384", "Si 7.047 6.672 39.365", "Si 0.760 2.227 39.365", "Si 7.077 0.024 39.365", "Si 3.934 4.470 39.365", "Ge 3.139 2.228 39.342", "Ge 9.425 6.673 39.341", "Si 3.935 7.770 41.296", "Si 7.079 3.325 41.295", "Si 6.282 7.753 41.316", "Si 9.426 3.308 41.316", "Si 6.312 1.106 41.315", "Si 3.169 5.552 41.315", "Ge 3.934 1.104 41.338", "Ge 10.220 5.550 41.338", "Si 3.136 2.231 43.287", "Si 9.423 6.676 43.287", "Si 7.076 6.692 43.266", "Si 0.789 2.247 43.266", "Si 7.046 0.004 43.266", "Si 3.903 4.450 43.265", "Ge -0.005 0.005 43.245", "Ge 6.281 4.450 43.244", "Si 3.934 1.103 45.199", "Si 10.221 5.549 45.199", "Si 6.313 7.775 45.215", "Si 9.456 3.330 45.215", "Ge 3.934 7.772 45.240", "Ge 7.077 3.327 45.240", "Si 6.281 1.086 45.216", "Si 3.138 5.531 45.215", "Si -0.008 0.010 47.188", "Si 6.279 4.455 47.188", "Si 7.047 6.672 47.166", "Si 0.760 2.227 47.166", "Si 7.076 0.025 47.165", "Si 3.932 4.470 47.165", "Ge 3.139 2.228 47.151", "Ge 9.426 6.673 47.151", "Si 3.932 7.773 49.100", "Si 7.076 3.328 49.100", "Si 6.279 7.753 49.114", "Si 9.423 3.308 49.114", "Si 6.313 1.108 49.114", "Si 3.170 5.553 49.114", "Ge 3.935 1.102 49.148", "Ge 10.222 5.549 49.149", "Si 3.134 2.234 51.095", "Si 9.420 6.680 51.095", "Si 7.074 6.695 51.063", "Si 0.788 2.250 51.063", "Si 7.045 0.005 51.064", "Si 3.902 4.451 51.064", "Ge -0.003 0.003 51.057", "Ge 6.283 4.449 51.057", "Si 3.921 1.121 53.023", "Si 10.208 5.566 53.023", "Si 6.323 7.781 53.014", "Si 9.467 3.336 53.014", "Ge 3.941 7.761 53.052", "Ge 7.085 3.316 53.051", "Si 6.271 1.078 53.013", "Si 3.128 5.523 53.013"], "doped": ["Si -0.019 0.024 0.701", "Si 6.268 4.469 0.701", "Si 7.078 6.679 0.672", "Si 0.791 2.234 0.672", "Si 7.058 -0.003 0.672", "Si 3.914 4.442 0.672", "Si 3.144 2.218 0.686", "Si 9.431 6.664 0.686", "Si 3.921 7.788 2.605", "Si 7.065 3.343 2.606", "Si 6.280 7.787 2.595", "Si 9.423 3.342 2.595", "Si 6.279 1.119 2.595", "Si 3.136 5.564 2.595", "Si 3.925 1.114 2.608", "Si 10.212 5.559 2.608", "Si 3.135 2.232 4.523", "Si 9.422 6.677 4.523", "Si 7.065 6.673 4.518", "Si 0.778 2.228 4.518", "Si 7.068 0.007 4.518", "Si 3.925 4.453 4.518", "Si -0.005 0.005 4.528", "Si 6.281 4.451 4.529", "Si 3.923 1.118 6.444", "Si 10.210 5.564 6.444", "Si 6.281 7.786 6.442", "Si 9.424 3.341 6.442", "Si 3.924 7.785 6.447", "Si 7.067 3.340 6.449", "Si 6.280 1.118 6.442", "Si 3.137 5.563 6.442", "Si -0.006 0.007 8.365", "Si 6.281 4.453 8.369", "Si 7.068 6.674 8.365", "Si 0.781 2.229 8.364", "Si 7.067 0.006 8.364", "Si 3.924 4.451 8.365", "Si 3.138 2.229 8.366", "Si 9.425 6.675 8.366", "Si 3.925 7.785 10.284", "Si 7.068 3.340 10.290", "Si 6.282 7.786 10.287", "Si 9.425 3.341 10.287", "Si 6.281 1.118 10.287", "Si 3.138 5.563 10.287", "Si 3.924 1.117 10.288", "Si 10.211 5.563 10.288", "Si 3.138 2.229 12.210", "Si 9.425 6.675 12.210", "Si 7.068 6.673 12.210", "Si 0.781 2.228 12.209", "Si 7.068 0.006 12.209", "Si 3.925 4.450 12.210", "Si -0.005 0.006 12.204", "Si 6.282 4.451 12.212", "Si 3.924 1.116 14.131", "Si 10.212 5.562 14.131", "Si 6.282 7.785 14.133", "Si 9.425 3.341 14.133", "Si 3.925 7.784 14.121", "Si 7.068 3.340 14.134", "Si 6.281 1.118 14.132", "Si 3.138 5.562 14.133", "Si -0.005 0.007 16.037", "Si 6.281 4.453 16.056", "Si 7.070 6.673 16.057", "Si 0.782 2.229 16.055", "Si 7.067 0.005 16.055", "Si 3.924 4.449 16.057", "Si 3.139 2.227 16.054", "Si 9.427 6.673 16.054", "Si 3.927 7.782 17.949", "Si 7.069 3.338 17.975", "Si 6.284 7.783 17.981", "Si 9.424 3.341 17.978", "Si 6.282 1.119 17.978", "Si 3.140 5.561 17.982", "Si 3.924 1.116 17.978", "Si 10.213 5.563 17.978", "Si 3.128 2.229 19.897", "Si 9.428 6.685 19.896", "Si 7.069 6.665 19.906", "Si 0.775 2.228 19.902", "Si 7.071 0.012 19.902", "Si 3.933 4.447 19.907", "Si 0.000 0.000 19.862", "Si 6.288 4.443 19.902", "Si 3.911 1.097 21.805", "Si 10.235 5.570 21.804", "Si 6.287 7.768 21.836", "Si 9.428 3.365 21.821", "Si 3.928 7.781 21.775", "Si 7.068 3.340 21.832", "Si 6.258 1.123 21.821", "Si 3.154 5.553 21.837", "Si -0.070 0.101 23.580", "Si 6.291 4.439 23.768", "Si 7.123 6.651 23.751", "Si 0.785 2.267 23.745", "Si 7.032 0.016 23.745", "Si 3.928 4.393 23.752", "Si 3.143 2.184 23.739", "Si 9.467 6.656 23.738", "Pb 3.943 7.759 25.674", "Si 7.085 3.317 25.681", "Si 6.519 7.778 25.713", "Si 9.420 3.324 25.711", "Si 6.299 1.117 25.710", "Si 3.067 5.337 25.714", "Si 3.961 1.140 25.696", "Si 10.178 5.536 25.696", "Si 3.152 2.169 27.671", "Si 9.477 6.642 27.671", "Si 7.138 6.685 27.685", "Si 0.800 2.301 27.687", "Si 6.993 0.012 27.687", "Si 3.892 4.390 27.686", "Ge -0.083 0.117 27.800", "Ge 6.275 4.463 27.616", "Si 3.917 1.087 29.615", "Si 10.242 5.559 29.615", "Si 6.318 7.761 29.624", "Si 9.458 3.358 29.634", "Ge 3.935 7.771 29.678", "Ge 7.073 3.333 29.618", "Si 6.253 1.093 29.634", "Si 3.149 5.522 29.624", "Si -0.003 0.004 31.623", "Si 6.286 4.444 31.584", "Si 7.044 6.663 31.575", "Si 0.748 2.229 31.577", "Si 7.078 0.038 31.577", "Si 3.941 4.471 31.574", "Ge 3.122 2.237 31.548", "Ge 9.423 6.692 31.548", "Si 3.933 7.772 33.526", "Si 7.076 3.327 33.502", "Si 6.280 7.755 33.522", "Si 9.420 3.313 33.525", "Si 6.309 1.112 33.525", "Si 3.168 5.553 33.522", "Ge 3.930 1.106 33.536", "Ge 10.219 5.553 33.537", "Si 3.135 2.231 35.488", "Si 9.423 6.678 35.488", "Si 7.076 6.697 35.471", "Si 0.788 2.252 35.473", "Si 7.043 0.006 35.473", "Si 3.899 4.450 35.471", "Ge -0.009 0.012 35.464", "Ge 6.276 4.458 35.446", "Si 3.931 1.106 37.399", "Si 10.218 5.552 37.399", "Si 6.309 7.778 37.419", "Si 9.452 3.334 37.419", "Ge 3.932 7.774 37.450", "Ge 7.074 3.330 37.437", "Si 6.278 1.089 37.419", "Si 3.135 5.534 37.419", "Si -0.010 0.012 39.393", "Si 6.277 4.457 39.385", "Si 7.043 6.675 39.367", "Si 0.756 2.230 39.368", "Si 7.074 0.029 39.368", "Si 3.930 4.474 39.367", "Ge 3.133 2.234 39.345", "Ge 9.421 6.680 39.345", "Si 3.931 7.775 41.300", "Si 7.074 3.330 41.295", "Si 6.277 7.757 41.315", "Si 9.420 3.313 41.315", "Si 6.308 1.112 41.315", "Si 3.165 5.557 41.314", "Ge 3.930 1.107 41.337", "Ge 10.217 5.553 41.337", "Si 3.132 2.235 43.284", "Si 9.419 6.681 43.284", "Si 7.073 6.698 43.262", "Si 0.786 2.252 43.263", "Si 7.042 0.008 43.263", "Si 3.899 4.453 43.262", "Ge -0.010 0.012 43.245", "Ge 6.276 4.457 43.242", "Si 3.929 1.108 45.194", "Si 10.216 5.554 45.194", "Si 6.308 7.781 45.209", "Si 9.451 3.336 45.209", "Ge 3.930 7.776 45.235", "Ge 7.073 3.330 45.233", "Si 6.276 1.091 45.209", "Si 3.133 5.536 45.209", "Si -0.012 0.014 47.179", "Si 6.274 4.460 47.178", "Si 7.042 6.677 47.156", "Si 0.755 2.232 47.156", "Si 7.072 0.030 47.156", "Si 3.928 4.475 47.156", "Ge 3.133 2.235 47.143", "Ge 9.420 6.680 47.143", "Si 3.927 7.779 49.089", "Si 7.071 3.334 49.088", "Si 6.274 7.758 49.102", "Si 9.417 3.313 49.102", "Si 6.308 1.115 49.102", "Si 3.165 5.560 49.102", "Ge 3.930 1.107 49.136", "Ge 10.217 5.552 49.136", "Si 3.129 2.239 51.079", "Si 9.416 6.685 51.079", "Si 7.071 6.700 51.048", "Si 0.784 2.255 51.048", "Si 7.040 0.010 51.048", "Si 3.897 4.455 51.048", "Ge -0.009 0.010 51.043", "Ge 6.278 4.455 51.042", "Si 3.917 1.126 53.005", "Si 10.203 5.571 53.005", "Si 6.318 7.787 52.995", "Si 9.461 3.342 52.995", "Ge 3.937 7.765 53.032", "Ge 7.081 3.320 53.032", "Si 6.266 1.083 52.995", "Si 3.123 5.528 52.995"]}, "run_times": ["r²SCAN relaxation in our DFT code, 29 runs (224 atoms): 134 to 579 s each on 16 vCPUs (AMD EPYC, Intel Xeon).", "search of the dopant's sites with the learned potential PET-MAD (224 atoms): 703 s on 16 vCPUs (AMD EPYC).", "r²SCAN single point in our DFT code, 20 runs (2 to 224 atoms): 4 to 352 s each on 16 vCPUs (AMD EPYC, Intel Xeon).", "r²SCAN single point in our DFT code, 13 runs (224 to 448 atoms): 272 to 694 s each on 32 vCPUs (AMD EPYC).", "HSE06 single point in our DFT code, 5 runs (224 atoms): 170 to 514 s each on 60 vCPUs (AMD EPYC, Intel Xeon).", "HSE06 single point in our DFT code, 5 runs (224 atoms): 101 to 133 s each on 32 vCPUs (AMD EPYC).", "r²SCAN relaxation in our DFT code, 4 runs (448 atoms): 118 to 291 s each on 32 vCPUs (AMD EPYC).", "r²SCAN band edges of a bulk crystal in our DFT code, 4 runs (2 to 8 atoms): 4 to 16 s each on 16 vCPUs (AMD EPYC).", "HSE06 band edges of a bulk crystal in our DFT code, 2 runs (2 to 8 atoms): 6 to 18 s each on 16 vCPUs (AMD EPYC)."]}